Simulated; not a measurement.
{"formula": "ZrAgZn11", "space_group": "C2/m", "property": "electric field gradients and quadrupole couplings", "method": {"name": "r²SCAN", "program": "dft", "known_error": "In our tests on 74 crystals, 83 quadrupole couplings of various elements lay typically 10% from the measured ones, and within 25% four times in five, though small ones can be far off."}, "notes": ["The gradients are for atoms at rest. Vzz is the tensor's principal value of largest size. A coupling is the size of eQVzz/h, for the isotope's tabulated quadrupole moment Q (Stone, IAEA, INDC(NDS)-0833, 2021). A site's number counts its element's sites in the structure's order."], "caution": "Some of these results are doubtful; see the notes after them.", "values": {"sites": {"Zr": {"Vzz_1e21_V_per_m2": -1.05, "asymmetry": 0.54, "isotope": "91Zr", "quadrupole_coupling_size_MHz": 4.46, "highest_NQR_line_MHz": 1.27}, "Ag": {"Vzz_1e21_V_per_m2": 3.87, "asymmetry": 0.67}, "Zn1": {"Vzz_1e21_V_per_m2": 2.4, "asymmetry": 0.67, "Vzz_axis": "along b", "isotope": "67Zn", "quadrupole_coupling_size_MHz": 7.07, "highest_NQR_line_MHz": 1.98}, "Zn2": {"Vzz_1e21_V_per_m2": -1.93, "asymmetry": 0.44, "Vzz_axis": "at 35° to its shortest bond (to Zn)", "isotope": "67Zn", "quadrupole_coupling_size_MHz": 5.7, "highest_NQR_line_MHz": 1.65}, "Zn3": {"Vzz_1e21_V_per_m2": 2.3, "asymmetry": 0.56, "Vzz_axis": "at 84° to its shortest bond (to Zn)", "isotope": "67Zn", "quadrupole_coupling_size_MHz": 6.78, "highest_NQR_line_MHz": 1.93}, "Zn4": {"Vzz_1e21_V_per_m2": 3.73, "asymmetry": 0.74, "Vzz_axis": "along a", "isotope": "67Zn", "quadrupole_coupling_size_MHz": 11.0, "highest_NQR_line_MHz": 3.04}}}, "structure": {"cell": {"a": 5.166, "b": 12.184, "c": 6.681, "beta": 112.57}, "sites": [["Zr", "2a", 0, 0, 0], ["Ag", "2c", 0, 0, 0.5], ["Zn", "2d", 0, 0.5, 0.5], ["Zn", "4e", 0.25, 0.25, 0], ["Zn", "8j", 0.0976, 0.3932, 0.2092], ["Zn", "8j", 0.1799, 0.1776, 0.3485]], "relaxed_in": "r²SCAN", "starting_structure": "a calculated one from the Alexandria database"}, "ground_state": {"method": "r²SCAN", "program": "dft", "energy_above_hull_meV_per_atom": 21, "magnetic_order": "none"}, "notes_on_the_results": {"notes": ["At Zr and Ag, a coarser mesh of k-points may change the gradient by up to a quarter, or by 0.04 × 10²¹ V/m² where it is small."]}, "run_times": {"this_property": ["r²SCAN single point with electric field gradients, 2 runs (13 atoms): 20 s (450 k-points) and 31 s (1,120 k-points) on 16 vCPUs (AMD EPYC)."]}}